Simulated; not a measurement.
{"formula": "Ba4Ga3Si20", "space_group": "Pm-3n", "property": "orbital make-up of the electronic states", "method": {"name": "r²SCAN, with Löwdin's projections of the states", "program": "our DFT code", "known_error": "In our tests on 61 crystals, our DFT code and VASP agreed within 0.05 eV on a centre and 1 point on a share nine times in ten, but another choice of orbitals often changes a share by 10 to 60% of itself, and typically moves a centre by 0.1 eV, or by 0.3 for an early metal's d and 0.7 for a metal's p."}, "notes": ["Our DFT code projects the states on free atoms' orbitals, made orthogonal by Löwdin's method, and our own script averages over energy, so counts and shares are approximate.", "A shell's centre is the mean energy of the middle 80% of its filled states, over all its element's atoms, and its marks are the means around their 10% and 90% points. Its count includes its share of the bonds, so a formally empty shell has one too.", "Energies are from the Fermi level, and states are counted down to −17 eV. A shell may have gaps between its marks, so its centre is a mean and needn't be a level. Weight in a distant band can pull a mark far out, and the centre too.", "Densities of states are of both spins, and are converged to about 5%, except beside narrow peaks and in dips. Those at the Fermi level are averaged over about 0.1 eV, so beside a steep edge they take in its tail.", "The rest of the states lies in shells that aren't named, such as most elements' outer s, or in no orbital, as between the atoms. Most metals' empty p shells aren't projected on, so their neighbours' counts and shares take in part of that weight.", "The empty d shell of Ba is projected on for the shares, and not for the counts.", "The d shell of Ba is wide enough to take in part of the neighbours' states, so its weight at the Fermi level can be too high.", "These states are calculated without spin–orbit coupling, which would split Ba 5p."], "values": {"filled_shells": {"Ba 5p": {"electrons_per_atom": 6.0, "centre_eV": -14.74, "lower_mark_eV": -14.9, "upper_mark_eV": -13.3}, "Ga 4s": {"electrons_per_atom": 1.1, "centre_eV": -7.94, "lower_mark_eV": -11.1, "upper_mark_eV": -4.0}, "Ga 4p": {"electrons_per_atom": 2.3, "centre_eV": -4.52, "lower_mark_eV": -10.6, "upper_mark_eV": -2.0}, "Si 3p": {"electrons_per_atom": 3.0, "centre_eV": -4.5, "lower_mark_eV": -9.4, "upper_mark_eV": -1.9}}, "states_at_the_fermi_level_per_eV_per_atom": 0.59, "mean_states_per_eV_per_atom_in_ranges_from_the_fermi_level": {"−1.5 to 0 eV": 0.12, "−0.3 to 0 eV": 0.37, "0 to 0.3 eV": 0.49, "0 to 1.5 eV": 0.58}, "shares_at_the_fermi_level_percent": {"Si 3p": 53, "Ba 5d": 25, "Ga 4p": 5, "Ga 4s": 1, "the rest": 16}, "states_at_the_fermi_level_per_eV_per_atom_of_its_element": {"Ba 5d": 0.99, "Ga 4s": 0.066, "Ga 4p": 0.28, "Si 3p": 0.42}}, "structure": {"cell": {"a": 10.428}, "sites": [["Ba", "2a", 0, 0, 0], ["Ba", "6c", 0.25, 0, 0.5], ["Ga", "6d", 0.25, 0.5, 0], ["Si", "16i", 0.1854, 0.1854, 0.1854], ["Si", "24k", 0, 0.1176, 0.3033]], "relaxed_in": "r²SCAN", "starting_structure": "a calculated one from the Materials Project"}, "ground_state": {"method": "r²SCAN", "program": "our DFT code", "energy_above_hull_meV_per_atom": 8, "magnetic_order": "none"}, "notes_on_the_results": {"notes": ["Within 1.5 eV of the Fermi level the density of states, per eV and atom and averaged over about 0.1 eV, is highest (0.67) at +1.10 eV. Unaveraged, it is under 0.002, as in a gap or a very light band, from about −1.68 to −0.88 eV."]}, "run_times": {"this_property": ["Our DFT code, r²SCAN single point with density of states, 2 runs (54 atoms, 4×4×4 k-mesh, 7×7×7 k-mesh for the density of states): 2.4 to 2.5 min each on 16 vCPUs (Intel Xeon).", "Of these, the runs added for the analysis of the shells (methods run: r²SCAN) used 39 vCPU-minutes.", "Of these, the runs added for the analysis of the Fermi level (methods run: r²SCAN) used 40 vCPU-minutes.", "A calculation may also rest on runs that weren't added for it."]}}